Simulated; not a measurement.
{"formula": "C7H6CdN4S2", "space_group": "P2_1/c", "property": "effective masses", "method": {"name": "r²SCAN+rVV10 without spin–orbit coupling or phonons, as the bare bands' conductivity masses, averaged over each edge's carriers at 300 K", "program": "The DFT code and BoltzTraP2 26.3.1"}, "notes": ["A carrier's mass is the harmonic mean over directions.", "The distance to the next band is the least at one k-point, among the states within 0.1 eV of the edge.", "A density-of-states mass gives the effective density of states at 300 K, and can lie under the conductivity mass where a band isn't parabolic.", "Values are capped at 50 mₑ. A heavier mass is only rough, and the interpolation's noise can make it far too light.", "Coordinates of k are in the reciprocal axes of the conventional cell.", "The remaining notes are on the crystal's structure and ground state.", "The gap in r²SCAN+rVV10 is typically 20 to 30% too narrow, by our tests."], "caution": "Some of these results are doubtful; see the notes after them.", "values": {"electron_mass_mₑ": 13, "electron_masses_by_direction_mₑ": {"normal to the bc plane": 5.8, "along c": 19, "along b": "over 50"}, "electron_density_of_states_mass_mₑ": 13, "effective_density_of_conduction_states_at_300_K_per_cm3": 1.1e+21, "conduction_bottom_at": "Γ", "distance_to_the_next_conduction_band_eV": 0.0, "hole_mass_mₑ": 11, "hole_masses_by_direction_mₑ": {"at 23° from [101]": 8.6, "across that direction": 13}, "hole_density_of_states_mass_mₑ": 7.9, "effective_density_of_valence_states_at_300_K_per_cm3": 5.6e+20, "valence_top_at": "zone-boundary point k = (0.5, 0, 0)", "distance_to_the_next_valence_band_eV": 0.0}, "structure": {"cell": {"a": 8.218, "b": 9.474, "c": 14.899, "beta": 119.24}, "sites": [["Cd", "4e", 0.2308, 0.2175, 0.3772], ["C", "4e", 0.1059, 0.2075, 0.5527], ["C", "4e", 0.1056, 0.2288, 0.6443], ["C", "4e", 0.1754, 0.5572, 0.2901], ["C", "4e", 0.334, 0.1261, 0.0996], ["C", "4e", 0.3348, 0.1025, 0.1927], ["C", "4e", 0.3241, 0.614, 0.9784], ["C", "4e", 0.4622, 0.5028, 0.7685], ["N", "4e", 0.2008, 0.0452, 0.8394], ["N", "4e", 0.2206, 0.1787, 0.2143], ["N", "4e", 0.2225, 0.2207, 0.0314], ["N", "4e", 0.2624, 0.5061, 0.9374], ["H", "4e", 0.0126, 0.1326, 0.4959], ["H", "4e", 0.0125, 0.1702, 0.6626], ["H", "4e", 0.406, 0.5411, 0.8168], ["H", "4e", 0.4275, 0.0682, 0.0809], ["H", "4e", 0.4022, 0.5461, 0.1821], ["H", "4e", 0.4838, 0.5919, 0.7291], ["S", "4e", 0.1484, 0.7009, 0.2238], ["S", "4e", 0.3994, 0.7331, 0.5331]], "relaxed_in": "r²SCAN+rVV10", "starting_structure": "a measured one from the Crystallography Open Database"}, "ground_state": {"method": "r²SCAN+rVV10", "program": "dft", "energy_above_hull_meV_per_atom": 240, "magnetic_order": "none"}, "notes_on_the_results": {"notes": ["Electrons, whose edge lies at Γ: 5.75 mₑ normal to the bc plane, 19.2 along c and 90 along b, with a harmonic mean of 12.6. Their density-of-states mass, with all bands and valleys, is 12.6 mₑ. At the edge's own wavevector, the next band lies 0.02 eV higher. Among the states within 0.1 eV of the edge, that vertical distance falls to zero."], "on_the_method": {"known_error": "We have no test on bands as narrow as its electrons' and holes', whose masses depend strongly on the functional, and whose real carriers often hop as small polarons."}}, "run_times": {"this_property": ["r²SCAN+rVV10 single point with band energies, 6 runs (80 atoms, 12 k-points): from 10 s (bands at 1 k-point) to 2.2 min (bands at 320 k-points) on 16 vCPUs (AMD EPYC), summing to 5.7 min.", "BoltzTraP2, band interpolation and Boltzmann transport (80 atoms, 17 bands, 169 irreducible k-points): 4 s on 4 vCPUs (AMD EPYC).", "Together these used 92 vCPU-minutes."]}}